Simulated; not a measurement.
{"formula": "Ni6IrZn5", "space_group": "Immm", "property": "Bader charges", "method": {"name": "r²SCAN, with Bader's analysis of the density", "program": "our DFT code", "known_error": "In our tests on over 100 crystals, our DFT code's and VASP's mean charges of an element differed by 0.01 e in the median, and by about 0.3 e at most, in perchlorates, where our DFT code's match a calculation with all the electrons."}, "notes": ["Sites are numbered by element in the order of the structure's list, and are given only where an element's atoms differ by 0.05 e or more.", "A Bader charge is not an oxidation state: in a salt it's usually smaller, and in an alloy it also counts how the atoms share the space.", "Our own script averages the atoms' charges, and gives any maximum of the density on a bond between two like atoms of a non-metal or metalloid to those atoms.", "Electrons between the atoms, as in an electride, count as an atom's unless the density has a maximum there.", "The values leave out spin–orbit coupling."], "structure": {"cell": {"a": 3.757, "b": 6.767, "c": 11.102}, "sites": [["Ni", "4g", 0, 0.2583, 0], ["Ni", "8l", 0, 0.2429, 0.3329], ["Ir", "2b", 0, 0.5, 0.5], ["Zn", "2c", 0.5, 0.5, 0], ["Zn", "4i", 0, 0, 0.1624], ["Zn", "4j", 0.5, 0, 0.3306]], "relaxed_in": "r²SCAN", "starting_structure": "a calculated one from the Alexandria database"}, "values": {"mean_charges_e": {"Ni": -0.12, "Ir": -0.7, "Zn": 0.28}, "charges_of_unlike_sites_e": {"Ni1": -0.08, "Ni2": -0.14, "Zn1": 0.23, "Zn2": 0.34, "Zn3": 0.25}, "mean_basin_volumes_Å3": {"Ni": 11.5, "Ir": 17.1, "Zn": 11.0}}, "ground_state": {"method": "r²SCAN", "program": "our DFT code", "energy_above_hull_meV_per_atom": 40, "magnetic_order": "none"}, "run_times": {"this_property": ["Our DFT code, r²SCAN single point with Bader charges (12 atoms, 800 k-points): 93 s on 16 vCPUs (AMD EPYC)."]}}